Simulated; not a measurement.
{"formula": "Zn2SnSiN4", "space_group": "Pmn2_1", "property": "point defect", "of": {"defect": "C on N's site", "site": ["N", "4b", 0.2246, 0.8224, 0.8881]}, "method": {"name": "r²SCAN supercell at one k-point, searched from several starting structures in PBEsol, corrected for its size, and set against HSE06's band edges", "program": "VASP 6.6.1, with our DFT code for the band edges and the permittivity, and pydefect 0.10.1 for the correction", "known_error": "Twenty-four acceptors' levels were 0.26 eV from measured ones on average, and mostly too deep; formation energies were 0.5 eV off for Schottky and Frenkel pairs, nearly all in halides, and a like calculation of neutral oxygen vacancies was 0.8 eV off."}, "notes": ["The remaining notes are on the crystal's structure and ground state.", "The gap in r²SCAN is typically 20 to 30% too narrow, by our tests."], "caution": "Some of these results are doubtful; see the notes after them.", "values": {"host_band_gap_eV": 2.55, "stable_charges": [0, -1], "transition_levels": [{"charges": "0/-1", "above_valence_band_eV": 1.26, "below_conduction_band_eV": 1.29}], "formation_energy_with_fermi_level_at_valence_band_top_eV": {"+1": 3.69, "0": 3.5, "-1": 4.75}, "formation_energy_with_fermi_level_in_mid_gap_eV": 3.48, "growth_for_these_energies": {"chemical_potentials_from_elements_at_0_K_eV": {"C": -0.24, "N": -0.18}, "in_equilibrium_with": ["the phases into which the crystal would decompose, in its place", "elemental Sn", "elemental Zn", "solid ZnSnN₂ from the Materials Project", "solid ZnCN₂ from the Materials Project"]}, "unpaired_electrons": {"0": 1, "-1": 0}, "capture_of_a_carrier": {"charge_before": 0, "captures": "electron", "zero_phonon_line_eV": 1.29, "relaxation_energy_eV": 0.49, "mean_phonon_energy_meV": 63, "huang_rhys_factor": 7.9, "classical_barrier_to_nonradiative_capture_eV": 0.32, "emission_peak_if_radiative_eV": 0.8, "emission_width_at_300_K_eV": 0.45}}, "structure": {"cell": {"a": 6.348, "b": 5.623, "c": 5.256}, "sites": [["Zn", "4b", 0.2486, 0.1654, 0], ["Sn", "2a", 0, 0.347, 0.5001], ["Si", "2a", 0, 0.6733, 0.0013], ["N", "2a", 0, 0.3771, 0.8934], ["N", "2a", 0, 0.6765, 0.3331], ["N", "4b", 0.2246, 0.8224, 0.8881]], "relaxed_in": "r²SCAN", "starting_structure": "a calculated one from the Alexandria database"}, "ground_state": {"method": "r²SCAN", "program": "our DFT code", "energy_above_hull_meV_per_atom": 21, "magnetic_order": "none"}, "notes_on_the_results": {"notes": ["Charges from +1 to −1 were calculated, in a supercell of 64 atoms whose images lie 10.0 Å apart. There, at one mean-value k-point, away from Γ, VASP relaxed eleven defect structures with PBEsol, and then, with r²SCAN, the best at each charge that the defect held. A relaxation stops, often at its first step in the second functional, once it is predicted to gain under 4 meV more in the first or 8 meV in the second, and that gain is counted. One that runs out of steps may have up to 50 meV left. The size correction (after Kumagai and Oba) uses a static permittivity of 9.6 to 11.1 by axis. Of three sites it is on the one that is lowest at a charge of −1, by 0.03 and 0.24 eV in PBEsol. Its other charges were started only there, and on another site its levels may differ.", "Aligned by the mean electrostatic potential, HSE06's valence-band top lies 0.69 eV below r²SCAN's, and its conduction-band bottom 0.24 eV above r²SCAN's, whose gap is 1.63 eV with the supercell's settings. These values leave out spin–orbit coupling, which hardly changes the ground state's gap. Unless it is said below, a deep level stays put while those edges move, so its depth changes by that edge's shift.", "No positive state was found to be stable in the gap (though the crossing (+1/0) lies only 0.19 eV inside the valence band).", "At a charge of −1, it has 1 Si at 1.79 Å, 2 Zn at 1.98 Å and 1 Sn at 2.07 Å, where N had 1 Si at 1.76 Å, 2 Zn at 2.02 to 2.05 Å and 1 Sn at 2.08 Å. At a charge of 0, with one unpaired electron and 43% of the atoms' spin on one C, it has 1 Si at 1.83 Å, 2 Zn at 2.03 to 2.08 Å and 1 Sn at 2.11 Å, where N had 1 Si at 1.76 Å, 2 Zn at 2.02 to 2.05 Å and 1 Sn at 2.08 Å.", "By these energies the crystal can't form from N₂ at 1000 K and 1 bar (−1.03 eV for N), so, of the growths that its competing phases allow, the one that needs the least of that gas is taken, whether or not it is the best. These energies put the crystal 21 meV per atom above its competing phases of other formulas, which is within the functional's error, so it is taken as level with them, which narrows the chemical potentials' range or fixes them.", "At a charge of 0 the defect can capture an electron from the conduction-band bottom, which frees 1.29 eV. The atoms then move, by 1.5 amu^½ Å in mass-weighted distance, and give 0.49 eV to phonons, so the emission peaks at 0.80 eV. Of that relaxation, 0.18 eV is the correction for the cell's size, mostly for the ions' polarisation beyond it. The motion and its forces are only those within the cell. By the forces that set off that motion, the phonons' mean energy is 63 meV, and so the Huang–Rhys factor is 7.9. That makes the band 0.42 eV wide at half its height in the cold, and 0.45 eV at 300 K. The two states' parabolas cross 0.32 eV up, which is the classical barrier to capture without light. Any error in HSE06's gap passes into these energies. Stiff modes rule the phonons' mean energy, so the Huang–Rhys factor is a lower bound. In our tests in GaN, this method's emission peaks were 0.15 to 0.9 eV too low.", "At a charge of +1, where it isn't stable, the last carriers may be the band's own, which only so small a cell holds near the defect. Only the nearest neighbours are listed, so longer bonds may be left out. HSE06 often makes so wide a gap too narrow, by a few tenths of an eV or, in the widest, by over 2 eV, so levels may lie further from one edge or both than is given, and one just inside the true gap may be missed. The edges' error also passes into the formation energies of charged states, and of those with a shallow or localised carrier."]}, "run_times": {"this_property": ["Our DFT code, r²SCAN single point (16 atoms, 48 k-points): 18 s on 4 vCPUs (Intel Xeon Platinum 8124M).", "Our DFT code, HSE06 single point (16 atoms, 54 k-points): 41 s on 16 vCPUs (AMD EPYC).", "Our DFT code, r²SCAN single point with band energies (16 atoms, 108 k-points, bands at 4 k-points): 18 s on 4 vCPUs (AMD EPYC).", "Our DFT code, r²SCAN DFPT Γ-point phonons, permittivity and Born charges with their ground state (16 atoms, 96 k-points, further k-points of its own for the field's response): 69 s on 16 vCPUs (AMD EPYC).", "pydefect, finite-size charge corrections, 17 runs: 2 to 3 s each on 4 vCPUs (AMD EPYC), summing to 38 s.", "Its runs, timed or not, include those on the perfect crystal, and any on an element, but not those behind its hull of competing phases."]}}